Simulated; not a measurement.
{"formula": "Tl2Hg3Te4", "space_group": "C2/c", "property": "relaxed structure and ground state", "method": {"name": "r²SCAN0", "program": "dft", "in_general": "The crystal is relaxed with density functional theory in a plane-wave PAW code, using r²SCAN0, a hybrid of r²SCAN with a quarter of exact exchange, with spin. DFT starts from a learned potential's guess (PET-MAD or PET-OMat) where that lies near the starting structure, and from the starting structure too where the guess goes far. A few collinear magnetic orders are tried wherever a moment survives, and the relaxation keeps the starting symmetry unless such an order lowers it. All this is at 0 K, for perfectly ordered crystals, without zero-point energy, spin–orbit coupling, a Hubbard U or long-range dispersion forces. Here r²SCAN relaxes each crystal first and searches its magnetic orders. r²SCAN0 then relaxes it again on a coarser k-mesh, and its energy is corrected to the usual mesh by the change that r²SCAN shows between the two. In HSE06, where we tested it, that leaves an error of about 2 meV per atom in an insulator, and up to 20 in a metal. Where both functionals give a crystal no moments and a gap of over 0.15 eV, and r²SCAN shows that the coarser mesh displaces its structure, that is corrected in the same way.", "caveats": ["r²SCAN0 is meant for wide gaps. In our tests, those that it put under 5 eV were 0.8 eV too wide on average.", "Spin–orbit coupling, which is left out, may narrow this gap. In our tests on 202 insulators with thallium, pooled over methods from PBE and r²SCAN to hybrids and G₀W₀, it took 0.15 eV off the gap in the median, and up to 1.0."]}, "structure": {"cell": {"a": 13.043, "b": 7.355, "c": 14.3, "beta": 116.58}, "sites": [["Tl", "8f", 0.1709, 0.0907, 0.0511], ["Hg", "4e", 0, 0.136, 0.25], ["Hg", "8f", 0.0558, 0.3775, 0.6507], ["Te", "8f", 0.0977, 0.3594, 0.4308], ["Te", "8f", 0.1799, 0.0971, 0.7597]], "relaxed_in": "r²SCAN0", "starting_structure": "a measured one from the Crystallography Open Database", "before_relaxation": {"space_group": "C2/c", "cell": {"a": 12.648, "b": 7.357, "c": 13.701, "beta": 117.48}, "sites": [["Tl", "8f", 0.1516, 0.0912, 0.0383], ["Hg", "4e", 0, 0.1381, 0.25], ["Hg", "8f", 0.0692, 0.3858, 0.6519], ["Te", "8f", 0.1053, 0.3702, 0.4337], ["Te", "8f", 0.185, 0.0987, 0.7702]]}}, "values": {"volume_Å3_per_atom": 34.08, "density_g_per_cm3": 8.23, "formation_energy_eV_per_atom": -0.341, "band_gap_eV": 2.41, "least_direct_gap_eV": 2.41, "magnetic_order": "none"}, "measured": ["Measured at an unlisted temperature: a = 12.648 Å, b = 7.357 Å, c = 13.701 Å and β = 117.48° (Johnsen et al., Chemistry of Materials, 2011; COD 4000819). The relaxed volume is 8.5% larger. In the measured cell, the relaxed fractional coordinates put every atom within 0.23 Å of its measured place."], "notes_on_the_results": {"notes": ["Relaxed Tl₂Hg₃Te₄: space group C2/c, 18 atoms in the primitive cell, 34.08 Å³ per atom, 8.23 g/cm³", "Neighbours: Tl has 4 Te at 3.24 to 3.66 Å [TlTe₄, all to one side, with angles of 67 to 157°; 2 more Te at 4.13 to 4.22 Å]. Hg1 has 4 Te (2 at 2.84 and 2 at 2.86 Å) [HgTe₄ tetrahedron, angles 106 to 115°]. Hg2 has 4 Te (2 at 2.65, 1 at 3.43 and 1 at 3.49 Å, the nearest two 165° apart) [HgTe₄, with angles of 80 to 165°]. Te1 has 3 Hg (1 at 2.65, 1 at 2.84 and 1 at 3.43 Å, the nearest two 95° apart) and 2 Tl at 3.37 and 3.66 Å. Te2 has 3 Hg (1 at 2.65, 1 at 2.86 and 1 at 3.49 Å, the nearest two 100° apart) and 2 Tl at 3.24 and 3.42 Å. The shortest Tl–Hg distance is 3.73 Å, Hg–Hg 3.73 Å and Tl–Tl 3.82 Å.", "DFT ends in this structure both from the starting structure and from a learned potential's guess. Those two relaxations were in r²SCAN, from whose result r²SCAN0 went on.", "Formation energy: −0.341 eV per atom, from hcp Tl (space group P6_3/mmc), bcc Hg (space group Im-3m; r²SCAN0 puts this form 18 meV per atom lower than α-Hg) and trigonal Te (space group P3_121).", "Magnetism: no moments.", "r²SCAN had relaxed the crystal to 34.04 Å³ per atom.", "Band gap (r²SCAN0): 2.41 eV, direct, at Γ. Spin–orbit coupling, which is left out, may narrow this gap. In our tests on 202 insulators with thallium, pooled over methods from PBE and r²SCAN to hybrids and G₀W₀, it took 0.15 eV off the gap in the median, and up to 1.0. On this structure r²SCAN's gap is 1.23 eV, and direct. r²SCAN0 is meant for wide gaps. In our tests, those that it put under 5 eV were 0.8 eV too wide on average."]}, "run_times": {"this_calculation": ["r²SCAN single point, 3 runs (18 atoms, 15 k-points): from 9 s to 24 s (spin-polarised) on 4 vCPUs (AMD EPYC), summing to 55 s.", "r²SCAN single point (18 atoms, 120 k-points): 21 s on 16 vCPUs (AMD EPYC).", "r²SCAN relaxation, 4 runs (18 atoms): from 9 s (15 k-points, 6 steps) to 23 s (60 k-points, 2 steps) on 16 vCPUs, summing to 69 s.", "r²SCAN0 relaxation (18 atoms, 15 k-points, 7 steps): 1.9 min on 16 vCPUs (AMD EPYC).", "r²SCAN single point with band energies (18 atoms, 15 k-points, bands at 54 k-points): 18 s on 16 vCPUs (Intel Xeon).", "r²SCAN single point with band energies (18 atoms, 15 k-points, bands at 5 k-points): 13 s on 4 vCPUs (AMD EPYC).", "r²SCAN0 single point with band energies (18 atoms, 24 k-points, bands at 5 k-points): 52 s on 32 vCPUs (AMD EPYC).", "Together these used 92 vCPU-minutes."]}}